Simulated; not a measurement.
{"formula": "LaAg3P2S8", "space_group": "C2/c", "property": "band gap under pressure", "method": {"name": "r²SCAN, from cells of slightly less and more volume with the shape and atoms relaxed, at 0 K", "program": "dft", "known_error": "In our tests of r²SCAN on nine mostly stiff crystals without moments, the gap's dE/d ln V was on average 1.0 eV from the measured one and its dE/dP 7 meV per GPa, though a soft crystal's error per GPa can be many times that."}, "notes": ["The remaining notes are on the crystal's structure and ground state.", "r²SCAN puts Cu's and Ag's filled d levels too high, so such a compound's gap is typically 0.6 to 1.1 eV too narrow, and can close."], "caution": "Some of these results are doubtful; see the notes after them.", "values": {"gap_slope_with_pressure_meV_per_GPa": -22.2, "gap_slope_with_log_volume_eV": 0.83, "least_direct_gap_slope_with_log_volume_eV": 0.63, "hydrostatic_bulk_modulus_GPa": 37.3}, "structure": {"cell": {"a": 16.995, "b": 9.477, "c": 9.63, "beta": 123.26}, "sites": [["Ag", "4e", 0, 0.0688, 0.25], ["Ag", "8f", 0.1488, 0.1105, 0.7663], ["La", "4e", 0, 0.4631, 0.25], ["P", "8f", 0.1003, 0.2504, 0.0679], ["S", "8f", 0.0402, 0.3131, 0.5756], ["S", "8f", 0.1256, 0.0516, 0.0173], ["S", "8f", 0.1391, 0.2494, 0.3094], ["S", "8f", 0.172, 0.3988, 0.0269]], "relaxed_in": "r²SCAN", "starting_structure": "a guess, made by putting other elements into another crystal's structure, and relaxing or resizing it with learned potentials"}, "ground_state": {"method": "r²SCAN", "program": "dft", "energy_above_hull_meV_per_atom": 12, "band_gap_eV": 2.3, "magnetic_order": "none"}, "notes_on_the_results": {"notes": ["With 2% less and more volume (steps of 0.02 in ln V), and the shape and atoms relaxed, the pressure changes by +0.78 and −0.71 GPa, which is a bulk modulus of 37.3 GPa. Each 1% of volume changes a by 0.54%, b by 0.33% and c by 0.19%, and the angles too.", "The r²SCAN gap changes by −17 meV when squeezed and by +17 meV when stretched, so dE/d ln V is 0.83 eV and dE/dP is −22.2 meV per GPa.", "The least direct gap changes by −14 meV when squeezed and by +11 meV when stretched, so its dE/d ln V is 0.63 eV and its dE/dP is −17.0 meV per GPa.", "A slope of under 1 eV in the volume is within the method's error, so even its sign is unsure."]}, "run_times": {"this_property": ["r²SCAN relaxation in a fixed cell, 9 runs (28 atoms, 72 k-points): from 23 s (3 steps) to 44 s (5 steps) on 16 vCPUs, summing to 5.5 min.", "r²SCAN single point with band energies, 3 runs (28 atoms, 16 k-points, bands at 48 k-points): 21 to 27 s each on 16 vCPUs (AMD EPYC), summing to 74 s.", "Together these used 1.8 vCPU-hours."]}}